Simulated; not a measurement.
{"formula": "C7H9BrClNO4", "space_group": "P-1", "property": "band gap", "method": {"name": "HSE06, without phonons or spin–orbit coupling, but for the values that name the coupling", "program": "dft", "known_error": "In our tests on crystals of molecules or rare-gas atoms, HSE06's gap was 2 to 4.6 eV narrower than our G₀W₀'s and 3.8 narrower than one measured band gap, though 0.3 above one edge of absorption."}, "notes": ["Coordinates of k are in the reciprocal axes of the conventional cell."], "values": {"band_gap_eV": 4.96, "gap_type": "indirect", "valence_top_at": "zone-boundary point k = (0.5, −0.5, 0)", "conduction_bottom_at": "zone-boundary point k = (0, 0.5, 0)", "least_direct_gap_eV": 5.21, "least_direct_gap_at": "zone-boundary point k = (−0.5, 0.5, 0.5)", "band_gap_with_spin_orbit_eV": 4.95}, "structure": {"cell": {"a": 4.838, "b": 6.668, "c": 15.793, "alpha": 99.02, "beta": 96.03, "gamma": 102.65}, "sites": [["C", "2i", 0.0241, 0.2682, 0.2016], ["C", "2i", 0.0102, 0.8866, 0.673], ["C", "2i", 0.0825, 0.1173, 0.2469], ["C", "2i", 0.1167, 0.5836, 0.7656], ["C", "2i", 0.1581, 0.7417, 0.6412], ["C", "2i", 0.2135, 0.5854, 0.6854], ["C", "2i", 0.3698, 0.428, 0.6502], ["H", "2i", 0.0317, -0.0022, 0.3644], ["H", "2i", 0.0664, 0.7369, 0.9302], ["H", "2i", 0.157, 0.4667, 0.8029], ["H", "2i", 0.1945, 0.0036, 0.2202], ["H", "2i", 0.1939, 0.1464, 0.096], ["H", "2i", 0.2555, 0.408, 0.1147], ["H", "2i", 0.2525, 0.3338, 0.5887], ["H", "2i", 0.3991, 0.3254, 0.6959], ["H", "2i", 0.4206, 0.4943, 0.3635], ["O", "2i", 0.1786, 0.1917, 0.9345], ["O", "2i", 0.3434, 0.6647, 0.9975], ["O", "2i", 0.4609, 0.6807, 0.1478], ["O", "2i", 0.4688, 0.9928, 0.0942], ["N", "2i", 0.1072, 0.2706, 0.1154], ["Br", "2i", 0.2966, 0.7639, 0.534], ["Cl", "2i", 0.4758, 0.2131, 0.9243]], "relaxed_in": "r²SCAN+rVV10", "starting_structure": "a measured one from the Crystallography Open Database"}, "ground_state": {"method": "r²SCAN+rVV10", "program": "dft", "energy_above_hull_meV_per_atom": 539, "band_gap_eV": 4.17, "magnetic_order": "none"}, "notes_on_the_results": {"notes": ["The gap with spin–orbit coupling is HSE06's, less the 0.01 eV that the coupling takes from the gap in r²SCAN on this structure.", "The remaining notes are on the crystal's structure and ground state.", "Its volume ends 7% smaller than in the measured structure from which it began. The calculation leaves out thermal and zero-point expansion."]}, "run_times": {"this_property": ["HSE06 single point with band energies (46 atoms, 16 k-points, bands at 4 k-points): 33 s on 16 vCPUs (AMD EPYC).", "r²SCAN single point, 2 runs (46 atoms): 7 s (24 k-points) and 21 s (96 k-points) on 16 vCPUs.", "r²SCAN single point with band energies, 2 runs (46 atoms, 24 k-points): 16 s (bands at 36 k-points) and 25 s (bands at 83 k-points) on 16 vCPUs.", "r²SCAN+SOC single point with band energies (46 atoms, 24 k-points, with a search for the band edges over many further k-points): 29 s on 16 vCPUs (AMD EPYC).", "Together these used 35 vCPU-minutes.", "Of these, the runs added for a study of the band edges with spin–orbit coupling (methods run: r²SCAN, r²SCAN+SOC) used 26 vCPU-minutes.", "A calculation may also rest on runs that weren't added for it."]}}